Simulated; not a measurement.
{"material": "amorphous SiO₂/largely crystalline HfO₂ with an oxide layer of W", "family": "dipole layers between amorphous silica and largely crystalline hafnia", "design": {"dopant": "W", "codopant": null, "share": 50}, "added_cations_1e14_per_cm2": {"W": 7.26}, "method": "Learned potentials made this structure. NEP89 quenched the two films, and PET-MAD relaxed them, and then, with every mass set to 25 u, melted the middle of the stack at 5000 K, held it at 3200 K for 4.5 ps, cooled it to 1400 K in 9 ps and then to 100 K, and relaxed it. r²SCAN at 500 eV (PAW, Γ point, dipole correction) then relaxed it for up to 12 steps, towards 0.12 eV/Å. Atoms tagged 0 stayed where the potentials put them, and those tagged 2 moved as one body. The undoped stacks' and crystalline oxides' values were calculated beforehand in the DFT code, with the same PAW files. A threshold shift is the vacuum step of a blank, which is the same stack with a layer of HfO₂, less this stack's.", "check_against_measurements": "This method missed its check: for six elements, differences between mean shifts were 0.32 V off, where 0.25 was allowed and predicting no change gives 0.44. That supports a large change's direction, and not its size. The other quantities are unchecked. No measured shift was compared for W.", "limits": "There is no silicon channel, gate metal or fixed charge, and the layer was put at the interface by hand. The potentials have no explicit long-range electrostatics. PET-MAD's energies favour large dipoles more than r²SCAN's do, so it probably exaggerates differences between layers. The slab's free faces can set its gap. The melt's height is fixed by an assumed volume for each oxide, which the added thickness mostly repeats.", "note": "This is one small glass. Its step scatters from glass to glass by 0.6 to 1.2 V, depending on the layer, so only the mean of many is a prediction. A state's shares are as the DFT code divides it among the atoms, and another division would give other shares.", "zero_of_the_shifts": "The blank only adds HfO₂ to HfO₂, which should shift nothing, yet its vacuum step lies 0.26 ± 0.05 V from that of the stack with no layer, for an unknown cause. So the zero of these shifts is unsure by about that much, and those from the blank were mostly more negative than the measured ones. This layer's mean shift is negative from the blank and positive from the stack with no layer, so the calculation doesn't show which way it moves a threshold.", "threshold_shift_of_all_cells_V": {"mean": -0.239, "standard_error": 0.08, "cells": 127, "mean_from_the_stack_with_no_layer": 0.022}, "r2SCAN": {"vacuum_step_hafnia_less_silica_eV": -1.192, "slab_gap_eV": 3.341, "highest_filled_state_shares": {"Si": 0.0, "O": 0.95, "Hf": 0.05, "W": 0.0}, "lowest_empty_state_shares": {"Si": 0.0, "O": 0.38, "Hf": 0.09, "W": 0.53}, "threshold_shift_V": -0.075, "largest_force_left_eV_per_angstrom": 0.068, "dopants": {"W": {"effective_coordination_number": 4.46, "oxygen_bond_angstrom": 1.83, "share_of_its_oxygens_on_Si": 0.11, "share_of_its_oxygens_on_Hf": 0.76}}, "Si_O_Si_bridges": 44, "oxygens_on_one_Si": 8, "O_O_bonds": 0}, "structure_from_the_learned_potentials": {"cell_angstrom": [10.5, 10.5, 31.0], "elements": "Si O Si O O O O O O Si O O Si O O O Si O O O Si O O O Si O O O O O Si O Si Si Si Si Si Si O O O O O Si Si O O O Si O O Si O Si Si O O Si O Si O O O O Si O O O O O Si O O O O Hf O O O O Hf O O Hf O Hf Hf O O O O O Hf O Hf O Hf O Hf Hf Hf O Hf O Hf O Hf O Hf O O Hf O O Hf O Hf O O O O O O Hf Hf Hf Hf O O O O Hf O O O O O O O O O Hf O O O O W O O W O W O O O O W O O O O O W O O O W O O O O W W O O O", "tags": "11010110011110111000000011111010111100011100100100101001100110111001000112222112122212121111211211121212221122211211221112111221122222221111221211111111111111111111111111111111", "positions_angstrom": [[8.285, 2.87, 11.815], [7.966, 2.125, 10.395], [9.562, 9.841, 6.636], [6.811, 10.09, 13.773], [8.583, 8.67, 6.027], [9.912, 3.15, 11.926], [1.41, 1.545, 12.177], [3.155, 3.699, 8.191], [9.185, 4.072, 5.931], [3.263, 5.343, 11.618], [2.149, 0.12, 10.146], [0.008, 9.782, 11.438], [7.503, 7.667, 9.858], [2.905, 9.26, 7.923], [4.13, 8.973, 10.133], [5.862, 3.636, 9.958], [2.638, 9.204, 9.514], [1.441, 1.63, 7.626], [7.373, 2.01, 6.11], [2.531, 6.176, 7.641], [7.741, 3.559, 6.562], [5.068, 5.57, 7.92], [2.299, 7.861, 5.7], [6.284, 1.317, 8.382], [1.466, 0.027, 11.624], [1.199, 2.942, 9.909], [9.116, 7.836, 10.116], [4.87, 5.047, 11.891], [5.688, 7.86, 15.547], [8.574, 0.166, 7.652], [5.287, 9.322, 11.236], [7.752, 3.458, 8.217], [3.264, 8.197, 12.974], [6.9, 2.579, 9.263], [6.246, 4.862, 11.003], [6.181, 0.922, 13.095], [7.122, 0.737, 7.125], [2.515, 6.272, 6.023], [0.587, 4.054, 7.646], [2.34, 9.456, 12.502], [7.475, 1.933, 12.893], [3.286, 5.612, 10.014], [2.121, 0.061, 5.722], [1.067, 1.28, 6.057], [5.948, 9.106, 18.104], [4.037, 5.784, 5.546], [10.129, 0.573, 5.723], [1.407, 8.157, 9.95], [3.575, 5.255, 8.475], [0.416, 9.106, 7.147], [7.518, 4.318, 11.87], [7.108, 8.424, 6.726], [8.406, 7.547, 14.359], [5.492, 5.781, 6.36], [1.964, 9.177, 6.597], [6.715, 8.79, 10.712], [4.8, 8.476, 12.54], [1.657, 3.068, 8.363], [7.347, 8.009, 8.286], [1.022, 3.006, 11.519], [6.825, 6.226, 10.282], [6.373, 9.893, 6.567], [10.331, 5.33, 14.429], [2.118, 4.183, 11.972], [0.012, 8.242, 10.848], [0.985, 2.749, 5.348], [1.237, 5.369, 5.475], [5.506, 0.386, 11.677], [6.233, 7.219, 6.094], [6.572, 4.59, 6.034], [0.334, 4.105, 6.045], [3.539, 10.336, 16.707], [0.46, 2.822, 18.763], [2.421, 8.114, 23.831], [0.658, 3.18, 25.646], [4.17, 7.0, 24.118], [5.916, 5.594, 23.632], [2.608, 9.395, 19.399], [4.094, 9.398, 21.639], [7.674, 0.373, 25.583], [5.812, 0.168, 21.452], [4.166, 3.184, 25.645], [0.665, 0.371, 25.589], [4.164, 1.749, 24.12], [9.738, 1.264, 20.427], [0.67, 6.997, 24.125], [7.282, 8.964, 15.217], [7.662, 3.183, 25.642], [7.644, 1.238, 21.963], [3.936, 5.809, 15.628], [0.619, 7.956, 14.845], [8.547, 6.109, 19.728], [9.413, 4.333, 25.22], [0.669, 9.571, 21.834], [4.129, 7.991, 20.144], [2.409, 0.337, 23.635], [9.643, 5.534, 21.474], [4.683, 3.6, 16.416], [7.868, 2.407, 20.211], [2.412, 4.332, 25.22], [2.34, 10.484, 21.598], [5.914, 2.865, 23.825], [9.311, 10.199, 21.584], [4.163, 5.624, 25.586], [0.66, 1.747, 24.118], [4.176, 8.432, 25.646], [0.81, 2.87, 16.837], [0.697, 6.714, 22.048], [5.915, 4.334, 25.214], [7.67, 8.433, 25.644], [5.921, 8.117, 23.823], [5.842, 5.414, 21.552], [1.039, 1.672, 22.043], [9.413, 5.593, 23.639], [4.074, 2.706, 20.232], [2.282, 3.75, 20.181], [9.423, 9.585, 25.215], [9.424, 8.115, 23.831], [4.108, 1.47, 21.936], [4.753, 7.988, 17.906], [7.352, 9.251, 21.36], [0.675, 8.43, 25.652], [10.39, 7.329, 17.864], [2.319, 5.484, 21.425], [4.195, 1.755, 15.871], [7.666, 1.749, 24.113], [5.923, 9.582, 25.215], [7.104, 4.008, 21.216], [4.004, 6.774, 21.913], [5.918, 0.34, 23.632], [7.661, 5.625, 25.592], [7.67, 7.0, 24.119], [4.167, 0.373, 25.588], [2.411, 2.861, 23.834], [9.419, 0.34, 23.628], [2.406, 5.589, 23.636], [9.428, 2.329, 16.412], [2.296, 1.306, 20.003], [4.203, 4.26, 21.575], [1.098, 0.726, 17.557], [0.664, 5.622, 25.596], [2.422, 9.582, 25.22], [7.822, 6.693, 21.969], [9.412, 2.867, 23.826], [5.013, 1.484, 14.07], [3.21, 8.25, 14.594], [10.092, 6.959, 13.92], [0.052, 7.187, 12.101], [3.807, 1.819, 18.18], [1.206, 6.327, 18.244], [2.431, 7.366, 17.179], [7.859, 7.691, 20.119], [2.858, 6.712, 12.421], [5.156, 4.205, 19.09], [8.092, 0.726, 18.625], [0.541, 5.613, 19.827], [0.643, 2.796, 20.597], [6.326, 10.062, 16.868], [6.633, 5.472, 17.021], [6.529, 2.095, 16.401], [2.718, 6.626, 19.649], [1.132, 4.856, 17.169], [3.952, 7.431, 16.072], [5.389, 9.713, 19.508], [5.895, 1.713, 20.127], [5.936, 7.017, 20.23], [6.083, 3.953, 17.546], [7.637, 3.207, 18.313], [8.641, 10.348, 15.957], [2.327, 2.319, 15.702], [7.359, 8.33, 18.45], [2.658, 0.313, 18.226], [8.055, 1.236, 16.942], [0.747, 4.166, 21.98], [9.45, 3.649, 20.635], [9.414, 8.57, 20.271]]}, "structure_after_r2SCAN": {"cell_angstrom": [10.5, 10.5, 31.0], "elements": "Si O Si O O O O O O Si O O Si O O O Si O O O Si O O O Si O O O O O Si O Si Si Si Si Si Si O O O O O Si Si O O O Si O O Si O Si Si O O Si O Si O O O O Si O O O O O Si O O O O Hf O O O O Hf O O Hf O Hf Hf O O O O O Hf O Hf O Hf O Hf Hf Hf O Hf O Hf O Hf O Hf O O Hf O O Hf O Hf O O O O O O Hf Hf Hf Hf O O O O Hf O O O O O O O O O Hf O O O O W O O W O W O O O O W O O O O O W O O O W O O O O W W O O O", "tags": "11010110011110111000000011111010111100011100100100101001100110111001000112222112122212121111211211121212221122211211221112111221122222221111221211111111111111111111111111111111", "positions_angstrom": [[8.468, 2.833, 11.749], [8.087, 2.107, 10.332], [9.562, 9.841, 6.636], [7.364, 9.868, 13.498], [8.583, 8.67, 6.027], [10.071, 3.146, 11.871], [1.507, 1.476, 12.198], [3.155, 3.699, 8.191], [9.185, 4.072, 5.931], [3.401, 5.31, 11.623], [2.292, 0.049, 10.229], [0.169, 9.638, 11.495], [7.642, 7.596, 9.819], [2.905, 9.26, 7.923], [4.295, 8.96, 10.058], [5.924, 3.58, 9.995], [2.766, 9.17, 9.521], [1.441, 1.63, 7.626], [7.373, 2.01, 6.11], [2.531, 6.176, 7.641], [7.741, 3.559, 6.562], [5.068, 5.57, 7.92], [2.299, 7.861, 5.7], [6.284, 1.317, 8.382], [1.602, -0.068, 11.699], [1.29, 2.896, 9.916], [9.261, 7.788, 10.038], [5.014, 5.057, 11.873], [6.242, 7.814, 15.348], [8.574, 0.166, 7.652], [5.453, 9.258, 11.181], [7.752, 3.458, 8.217], [3.455, 8.137, 13.031], [6.949, 2.546, 9.267], [6.38, 4.816, 10.994], [6.612, 0.712, 12.992], [7.122, 0.737, 7.125], [2.515, 6.272, 6.023], [0.587, 4.054, 7.646], [2.489, 9.395, 12.618], [7.805, 1.821, 12.833], [3.352, 5.608, 10.025], [2.121, 0.061, 5.722], [1.067, 1.28, 6.057], [6.767, 8.791, 18.047], [4.037, 5.784, 5.546], [10.129, 0.573, 5.723], [1.56, 8.097, 9.931], [3.575, 5.255, 8.475], [0.416, 9.106, 7.147], [7.64, 4.242, 11.856], [7.108, 8.424, 6.726], [8.919, 7.307, 14.38], [5.492, 5.781, 6.36], [1.964, 9.177, 6.597], [6.876, 8.682, 10.718], [4.943, 8.432, 12.474], [1.657, 3.068, 8.363], [7.347, 8.009, 8.286], [1.174, 2.949, 11.525], [6.999, 6.136, 10.228], [6.373, 9.893, 6.567], [10.652, 4.944, 14.192], [2.293, 4.112, 11.969], [0.157, 8.138, 10.806], [0.985, 2.749, 5.348], [1.237, 5.369, 5.475], [5.771, 0.306, 11.625], [6.233, 7.219, 6.094], [6.572, 4.59, 6.034], [0.334, 4.105, 6.045], [4.326, 10.056, 16.7], [1.273, 2.549, 18.753], [3.288, 7.755, 23.789], [1.525, 2.822, 25.604], [5.037, 6.642, 24.076], [6.782, 5.235, 23.59], [3.431, 9.07, 19.373], [4.953, 9.046, 21.598], [8.541, 0.015, 25.541], [6.662, -0.179, 21.406], [5.033, 2.826, 25.602], [1.531, 0.013, 25.547], [5.03, 1.391, 24.077], [10.586, 0.934, 20.376], [1.537, 6.639, 24.082], [7.867, 8.861, 15.031], [8.528, 2.824, 25.6], [8.499, 0.89, 21.9], [4.621, 5.698, 15.478], [1.198, 7.456, 14.699], [9.375, 5.784, 19.677], [10.279, 3.974, 25.177], [1.52, 9.248, 21.794], [4.969, 7.65, 20.083], [3.275, -0.022, 23.592], [10.494, 5.223, 21.436], [5.412, 3.428, 16.399], [8.699, 2.078, 20.143], [3.279, 3.974, 25.177], [3.202, 10.132, 21.558], [6.78, 2.506, 23.782], [10.165, 9.867, 21.525], [5.029, 5.265, 25.543], [1.527, 1.388, 24.075], [5.043, 8.074, 25.604], [1.537, 2.592, 16.83], [1.56, 6.381, 22.006], [6.782, 3.975, 25.171], [8.536, 8.074, 25.602], [6.787, 7.758, 23.78], [6.695, 5.093, 21.502], [1.891, 1.335, 22.0], [10.28, 5.234, 23.596], [4.925, 2.379, 20.214], [3.123, 3.41, 20.174], [10.29, 9.227, 25.173], [10.29, 7.756, 23.788], [4.958, 1.119, 21.897], [5.566, 7.69, 17.816], [8.196, 8.905, 21.31], [1.541, 8.071, 25.609], [11.137, 6.962, 17.854], [3.184, 5.144, 21.392], [4.907, 1.544, 15.924], [8.532, 1.39, 24.071], [6.79, 9.224, 25.172], [7.894, 3.651, 21.142], [4.869, 6.433, 21.864], [6.784, -0.018, 23.59], [8.528, 5.267, 25.549], [8.536, 6.641, 24.076], [5.033, 0.015, 25.545], [3.278, 2.502, 23.792], [10.285, -0.019, 23.586], [3.273, 5.23, 23.594], [10.16, 2.095, 16.365], [3.142, 0.977, 19.975], [5.057, 3.92, 21.556], [1.869, 0.424, 17.558], [1.531, 5.263, 25.554], [3.288, 9.224, 25.177], [8.666, 6.351, 21.923], [10.279, 2.509, 23.784], [5.552, 1.184, 14.109], [3.648, 8.145, 14.642], [10.513, 6.616, 13.802], [0.222, 6.986, 11.967], [4.598, 1.528, 18.158], [1.991, 6.015, 18.22], [3.174, 7.14, 17.218], [8.697, 7.372, 20.053], [3.002, 6.661, 12.465], [5.953, 3.916, 19.073], [8.946, 0.413, 18.513], [1.374, 5.256, 19.795], [1.473, 2.484, 20.589], [7.125, 9.789, 16.837], [7.419, 5.221, 17.013], [7.215, 1.846, 16.391], [3.55, 6.286, 19.62], [1.922, 4.572, 17.108], [4.589, 7.298, 15.994], [6.224, 9.385, 19.461], [6.735, 1.368, 20.078], [6.779, 6.69, 20.166], [6.847, 3.7, 17.504], [8.403, 2.892, 18.259], [9.295, 10.21, 15.706], [3.049, 2.068, 15.712], [8.181, 8.016, 18.392], [3.432, 0.007, 18.22], [8.786, 0.997, 16.863], [1.592, 3.84, 21.961], [10.266, 3.317, 20.655], [10.265, 8.235, 20.214]]}, "run_times": ["melt and quench of 2 cells with the learned potential PET-MAD, 64 runs (176 atoms): 2,266 to 5,828 s each on 4 vCPUs (AMD EPYC, Intel Xeon).", "r²SCAN relaxation, 126 runs (176 atoms): 113 to 816 s each on 16 vCPUs (AMD EPYC, Intel Xeon).", "HSE06 single point, 4 runs (176 atoms): 574 to 992 s each on 16 vCPUs (AMD EPYC, Intel Xeon).", "r²SCAN relaxation (176 atoms): 554 s on 16 vCPUs (AMD EPYC)."]}